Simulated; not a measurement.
{"formula": "Ni5VO4(BO3)2", "space_group": "Pmc2_1", "property": "relaxed structure and formation energy", "method": {"name": "r²SCAN+U (U = 2.4 eV on Ni and 1 eV on V)", "program": "dft", "known_error": "On oxides and halides with a U in our tests, it missed measured formation enthalpies by 0.03 eV per atom and volumes by 1% on average. Its competing phases and elements may have used any of our builds. Put on one zero, their energies agreed within 0.13 meV per atom in nine of ten, but about one magnetic run in fifty ended in another state."}, "notes": ["A learned potential took the relaxation's first steps, and DFT finished it. No distortion of lower symmetry was looked for, except any that an order of spins or orbitals brings, so the crystal may be unstable against one.", "The hull is built from a list of measured and predicted phases of these elements, in the same method. Most of those were relaxed by a learned potential and then loosely by DFT, which in a few left the potential's cell as it was.", "The energies of the metals with a U, and of O₂, F₂ and Cl₂, each have a shift that is fitted to measured formation enthalpies.", "A label such as Ni1 counts that element's sites, in the structure's order.", "The formation energy is relative to Ni's fitted energy, V's fitted energy, α-rhombohedral B and O₂'s fitted energy.", "Our list of phases has no other structure of this formula, so none was compared.", "The relaxed crystal is itself among the listed phases, one from the Materials Project.", "r²SCAN+U can choose the wrong magnetic order, or give one to a crystal that really has none."], "caution": "Some of these results are doubtful; see the notes after them.", "values": {"formation_energy_eV_per_atom": -1.837, "energy_above_hull_meV_per_atom": 24, "band_gap_eV": 0.0, "states_at_fermi_level_per_eV_per_atom": 0.16, "unenhanced_sommerfeld_coefficient_mJ_per_K2_per_mol_of_atoms": 0.38, "density_g_per_cm3": 5.22, "volume_Å3_per_atom": 9.29, "magnetic_order": "antiferromagnetic", "kind_of_order_is_decided_in_this_method": false, "net_moment_μB_per_formula_unit": 0.0, "dimensions_of_bonding": 3, "is_polar": true, "nearest_neighbours_Å": {"B–O": 1.37, "Ni–O": 1.91, "V–O": 1.92}, "neighbours": {"Ni1, Ni2 and Ni3": "6 O at 1.91 to 2.16 Å [NiO₆ octahedron, uneven bonds, angles 80 to 99°]", "Ni4": "6 O (2 at 1.96, 2 at 2.04 and 2 at 2.10 Å) and 1 Ni at 2.70 Å [NiO₆ octahedron, angles 83 to 99°]", "Ni5": "6 O at 2.02 to 2.14 Å and 1 Ni at 2.70 Å [NiO₆ octahedron, angles 84 to 97°]", "V": "6 O at 1.92 to 2.08 Å [VO₆ octahedron, angles 81 to 102°]", "B1 and B2": "3 O at 1.37 to 1.39 Å", "O1": "5 Ni (1 at 1.98, 2 at 2.02 and 2 at 2.04 Å)", "O2": "4 Ni (1 at 1.91 and 3 at 1.96 Å)", "O3": "2 V at 1.92 Å and 2 Ni at 2.04 and 2.10 Å", "O4": "2 V at 2.00 Å and 3 Ni (1 at 2.08 and 2 at 2.14 Å)", "O5, O6, O7 and O8": "1 B at 1.37 to 1.39 Å and 3 Ni at 2.05 to 2.11 Å", "O9 and O10": "1 B at 1.39 Å, 1 V at 2.06 to 2.08 Å and 2 Ni at 2.12 to 2.16 Å"}, "shortest_distances_of_other_pairs_Å": {"Ni–V": 2.82, "V–V": 2.98}, "lowest_mixture_of_other_formulas": [{"formula": "Ni3(BO3)2", "space_group": "Pnnm", "share_of_atoms": 0.458, "formation_energy_eV_per_atom": -1.901, "structure_is_from": "the Materials Project"}, {"formula": "Ni2VO2(BO3)", "space_group": "Pbam", "share_of_atoms": 0.25, "formation_energy_eV_per_atom": -2.041, "structure_is_by_analogy": true}, {"formula": "Ni3V2O8", "space_group": "Cmce", "share_of_atoms": 0.181, "formation_energy_eV_per_atom": -1.895, "structure_is_from": "the Materials Project"}, {"formula": "NiO", "space_group": "Fm-3m", "share_of_atoms": 0.111, "formation_energy_eV_per_atom": -1.234, "structure_is_from": "the Materials Project"}], "energy_above_that_mixture_meV_per_atom": 24}, "structure": {"cell": {"a": 2.981, "b": 9.166, "c": 12.245}, "sites": [["Ni", "2a", 0, 0.2432, 0], ["Ni", "2a", 0, 0.2452, 0.2778], ["Ni", "2a", 0, 0.2457, 0.5641], ["Ni", "2b", 0.5, 0.0099, 0.1663], ["Ni", "2b", 0.5, 0.2431, 0.7792], ["V", "2b", 0.5, 0.4913, 0.3948], ["B", "2b", 0.5, 0.0276, 0.42], ["B", "2b", 0.5, 0.4783, 0.1412], ["O", "2a", 0, 0.1346, 0.7031], ["O", "2a", 0, 0.143, 0.1369], ["O", "2a", 0, 0.3656, 0.424], ["O", "2a", 0, 0.3714, 0.8594], ["O", "2b", 0.5, 0.1038, 0.323], ["O", "2b", 0.5, 0.1026, 0.517], ["O", "2b", 0.5, 0.1237, 0.921], ["O", "2b", 0.5, 0.3726, 0.6399], ["O", "2b", 0.5, 0.4034, 0.043], ["O", "2b", 0.5, 0.402, 0.2391]], "relaxed_in": "r²SCAN+U (U = 2.4 eV on Ni and 1 eV on V)", "before_relaxation": {"source": "a calculated one from the Materials Project", "space_group": "Pmc2_1", "cell": {"a": 3.021, "b": 9.254, "c": 12.363}, "sites": [["Ni", "2a", 0, 0.2396, 0], ["Ni", "2a", 0, 0.2451, 0.2769], ["Ni", "2a", 0, 0.2483, 0.5636], ["Ni", "2b", 0.5, 0.0087, 0.1655], ["Ni", "2b", 0.5, 0.2416, 0.7786], ["V", "2b", 0.5, 0.4936, 0.395], ["B", "2b", 0.5, 0.0304, 0.4194], ["B", "2b", 0.5, 0.476, 0.1413], ["O", "2a", 0, 0.1376, 0.7025], ["O", "2a", 0, 0.1397, 0.1371], ["O", "2a", 0, 0.367, 0.4235], ["O", "2a", 0, 0.3676, 0.8601], ["O", "2b", 0.5, 0.1051, 0.3223], ["O", "2b", 0.5, 0.1057, 0.5161], ["O", "2b", 0.5, 0.1209, 0.9205], ["O", "2b", 0.5, 0.3751, 0.6395], ["O", "2b", 0.5, 0.4001, 0.0436], ["O", "2b", 0.5, 0.401, 0.2393]]}}, "notes_on_the_results": {"notes": ["The states at the Fermi level are averaged over about 0.1 eV. Its bands overlap so little that this average may be what gives it most of them, so they and the Sommerfeld coefficient are only rough.", "Through its 6 O, each Ni shares edges with 4 to 7 Ni and 0 to 2 V, and corners with 1 to 4 Ni (Ni–O–Ni 116 to 163°), 0 to 2 V and 2 to 4 B. Through its 6 O, V shares edges with 5 Ni and 2 V, and corners with 4 Ni and 2 B. Through its 3 O, B1 shares corners with 9 Ni. Through its 3 O, B2 shares corners with 7 Ni and 2 V.", "The magnetic order is undecided, since the lowest states are too close to rank with confidence.", "Occupations of the d shells' natural orbitals, out of 1 for each spin, with U = 2.4 eV on Ni and 1 eV on V: Ni1, majority 1.00 × 4, 0.99 and minority 1.00, 0.99, 0.98, 0.17, 0.12; Ni2, majority 1.00 × 3, 0.99 × 2 and minority 1.00 × 3, 0.16, 0.13; Ni3, majority 1.00 × 4, 0.98 and minority 1.00 × 3, 0.17, 0.13; Ni4, majority 1.00 × 3, 0.99, 0.89 and minority 1.00 × 3, 0.21, 0.15. Other sites are left out.", "The electrons with a U may settle in several states, and this is the lowest that a search found in this cell.", "Any gap is under 0.05 eV, as the valence and conduction bands touch or nearly do. They are at most 0.03 eV apart.", "The crystal comes out as a metal with its U, which suits insulators: a U favours moments, and an order of charges or orbitals that would open a gap can be missed."]}, "run_times": {"relaxation_and_ground_state": ["The learned potential PET-OMat, first guess at the structure, which DFT may not use (36 atoms): 8 s on 4 vCPUs (Intel Xeon).", "r²SCAN+U single point, 2 runs (36 atoms, 28 k-points, spin-polarised): 85 s to 1.7 min each on 4 vCPUs (Intel Xeon 6975P-C).", "r²SCAN+U single point (36 atoms, 264 k-points, spin-polarised): 2.6 min on 16 vCPUs (Intel Xeon).", "r²SCAN+U search for the lowest filling of the orbitals, 2 runs (spin-polarised, light settings): 4.8 min (72 atoms, 6 k-points) and 14 min (36 atoms, 10 k-points) on 4 vCPUs.", "r²SCAN+U relaxation (36 atoms, 108 k-points, spin-polarised, 6 steps): 2.1 min on 16 vCPUs (Intel Xeon 6975P-C).", "r²SCAN+U single point, 73 runs: from 17 s (36 atoms, 84 k-points, light settings) to 4.4 min (72 atoms, 132 k-points, spin-polarised) on 16 vCPUs (AMD EPYC), summing to 72 min.", "r²SCAN+U relaxation, 3 runs (spin-polarised, 5 steps): from 89 s (36 atoms, 108 k-points) to 2.8 min (72 atoms, 56 k-points) on 16 vCPUs (AMD EPYC), summing to 7.0 min.", "r²SCAN+U single point with band energies, 4 runs (72 atoms, 132 k-points, spin-polarised): from 2.5 min (bands at 9 k-points) to 5.7 min (bands at 104 k-points) on 16 vCPUs (AMD EPYC), summing to 14 min.", "Together these used 27 vCPU-hours."]}}